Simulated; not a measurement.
{"formula": "Li2B4O7", "space_group": "I4_1cd", "property": "relaxed structure and ground state", "method": {"name": "vdW-DF2", "program": "VASP 6.6.1", "in_general": "The crystal is relaxed with density functional theory in VASP, a plane-wave PAW code, using vdW-DF2, a nonlocal van der Waals functional, with spin. DFT starts from a learned potential's guess (PET-MAD or PET-OMat) where that lies near the starting structure, and from the starting structure too where the guess goes far. A few collinear magnetic orders are tried wherever a moment survives, and the relaxation keeps the starting symmetry unless such an order lowers it. All this is at 0 K, for perfectly ordered crystals, without zero-point energy, spin–orbit coupling or a Hubbard U. VASP gives the energies, forces and stresses, and our own optimiser moves the atoms and the cell, with the stress corrected for the finite cutoff."}, "structure": {"cell": {"a": 9.59, "c": 10.748}, "sites": [["Li", "16b", 0.1639, 0.1769, 0], ["B", "16b", 0.05, 0.1133, 0.7464], ["B", "16b", 0.0824, 0.3311, 0.6152], ["O", "8a", 0, 0, 0.1692], ["O", "16b", 0.0601, 0.3439, 0.0943], ["O", "16b", 0.0721, 0.176, 0.3188], ["O", "16b", 0.1323, 0.2205, 0.6821]], "relaxed_in": "vdW-DF2", "starting_structure": "a measured one from the Crystallography Open Database", "before_relaxation": {"space_group": "I4_1cd", "cell": {"a": 9.479, "c": 10.29}, "sites": [["Li", "16b", 0.1497, 0.1651, 0], ["B", "16b", 0.0537, 0.1125, 0.7316], ["B", "16b", 0.0861, 0.3319, 0.5999], ["O", "8a", 0, 0, 0.1492], ["O", "16b", 0.0568, 0.3438, 0.0803], ["O", "16b", 0.0671, 0.1776, 0.3054], ["O", "16b", 0.1372, 0.2183, 0.6645]]}}, "values": {"volume_Å3_per_atom": 9.5, "density_g_per_cm3": 2.27, "formation_energy_eV_per_atom": -2.632, "band_gap_eV": 5.53, "least_direct_gap_eV": 5.6, "magnetic_order": "none"}, "measured": ["Measured at an unlisted temperature: a = 9.479 Å and c = 10.290 Å (Muradyan et al., Kristallografiya 34, 1400, 1989; COD 1511473). The relaxed volume is 6.9% larger. In the measured cell, the relaxed fractional coordinates put every atom within 0.23 Å of its measured place."], "notes_on_the_results": {"notes": ["Relaxed Li₂B₄O₇: space group I4_1cd, 52 atoms in the primitive cell, 9.50 Å³ per atom, 2.27 g/cm³", "Neighbours: Li has 4 O at 1.98 to 2.14 Å [LiO₄, with angles of 68 to 142°]. B1 has 4 O at 1.45 to 1.55 Å. B2 has 3 O (1 at 1.37, 1 at 1.38 and 1 at 1.39 Å). O1 has 2 B at 1.45 Å (110° apart). O2 has 2 B at 1.39 and 1.55 Å (119° apart) and 2 Li at 2.02 and 2.14 Å. O3 and O4 have 2 B at 1.37 to 1.53 Å (116 to 127° apart) and 1 Li at 1.98 to 2.04 Å. The shortest Li–Li distance is 3.09 Å.", "Formation energy: −2.632 eV per atom, from bcc Li (space group Im-3m), α-rhombohedral B (space group R-3m) and O₂ molecules.", "Magnetism: no moments survive from a start with parallel spins.", "Band gap (vdW-DF2): 5.53 eV, indirect, from the zone-boundary point k = (0, 0, 1) to Γ. The least direct gap is 5.60 eV, at Γ. Here k is in the reciprocal axes of the conventional cell."]}, "run_times": {"this_calculation": ["The learned potential PET-MAD, first guess at the structure, which DFT may not use (52 atoms): 11 s on 4 vCPUs (Intel Xeon).", "VASP, vdW-DF2 single point, 2 runs (52 atoms): 2.2 min (16 k-points, spin-polarised, light settings) and 3.9 min (75 k-points) on 32 vCPUs.", "The learned potential PET-OMat, finite-difference Hessian to precondition DFT's relaxation (52 atoms): 20 s on 4 vCPUs (AMD EPYC).", "VASP, vdW-DF2 relaxation (52 atoms, 16 k-points, 6 steps): 8.4 min on 32 vCPUs (AMD EPYC).", "VASP, vdW-DF2 single point with band energies (52 atoms, 3×3×3 k-mesh, bands at 49 k-points): 5.3 min on 32 vCPUs (Intel Xeon).", "Together these used 11 vCPU-hours."]}}